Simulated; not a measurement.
{"formula": "CsYVCl6", "space_group": "P312", "property": "refractive index and optical absorption", "method": {"name": "r²SCAN+U+rVV10 by independent particles, moved to HSE06's gap, without excitons, local fields, phonons or spin–orbit coupling", "program": "dft", "known_error": "We have no test on magnets, and in our tests on 54 other crystals with direct gaps over 1.2 eV, it missed the refractive index measured below the gap by 3% on average."}, "notes": ["In a magnet one shift for all transitions is crude, and those within an ion's own shell, which colour many such crystals, are missing.", "The onsets share the error of HSE06's gap. In our tests on 44 magnetic insulators of 3d metals, HSE06 missed the measured gap, mostly an edge of absorption, by 0.7 eV on average, and was usually too wide.", "Coordinates of k are in the reciprocal axes of the conventional cell.", "The remaining notes are on the crystal's structure and ground state.", "In our tests on five chlorides and bromides, the gap in r²SCAN with a U was up to 1.5 eV too narrow.", "r²SCAN+U+rVV10 can choose the wrong magnetic order, or give one to a crystal that really has none."], "caution": "Some of these results are doubtful; see the notes after them.", "values": {"refractive_index_at_long_wavelengths": 1.65, "electronic_permittivity": 2.72, "refractive_index_at_589_nm": 1.67, "refractive_index_at_589_nm_by_polarisation": {"across c": 1.68, "along c": 1.66}, "birefringence_at_long_wavelengths": 0.011, "birefringence_at_589_nm": 0.014, "abbe_number": 40, "onset_of_direct_absorption_at_1_per_μm_eV": 4.35, "onset_above_band_gap_eV": 0.2, "onset_of_direct_absorption_at_10_per_μm_eV": 6.89, "direct_absorption_at_589_nm_per_μm": 0, "efficiency_of_an_ideal_solar_cell_0.5_μm_thick_by_direct_absorption_percent": 0.0}, "structure": {"cell": {"a": 6.61, "c": 7.81}, "sites": [["Cs", "1a", 0, 0, 0], ["Y", "1d", "1/3", "2/3", 0.5], ["V", "1f", "2/3", "1/3", 0.5], ["Cl", "6l", 0.3721, 0.0154, 0.3115]], "relaxed_in": "r²SCAN+U+rVV10 (U = 1 eV on V)", "starting_structure": "a calculated one from the Alexandria database"}, "ground_state": {"method": "r²SCAN+U+rVV10", "program": "dft", "energy_above_hull_meV_per_atom": 52, "magnetic_order": "ferromagnetic", "kind_of_order_is_decided_in_this_method": false}, "notes_on_the_results": {"notes": ["Every transition is moved up by 1.01 eV, which makes the least direct gap 4.32 eV, as in HSE06. The band gap in HSE06 is 4.15 eV, and without a phonon or the flip of a spin nothing is absorbed between the two.", "The transition across r²SCAN+U+rVV10's least direct gap, at a point near k = (0.33, 0.33, 0.33), is weak: its Kane energy 2|p|²/m is 0.04 eV, as a mean over polarisations (0.06 across c and 0.00 along c). That is summed over the 3 transitions within about 0.03 eV of the lowest. The first transition at that point whose mean Kane energy is 1 eV or more lies 2.78 eV higher.", "Some polarisation reaches 1 per μm at 4.34 eV, but from 5.00 to 5.97 eV none does, and only at 6.04 eV do they all. By axis, it is first reached at 4.34 eV across c and 5.98 eV along c. In between, the strongest absorption falls back to 0.04 per μm, at 5.07 eV.", "Up to 11 eV, the mean ε₂, smoothed by 0.1 eV, has peaks of 0.25 at 4.5 eV, 3.1 at 7.4 eV, 2.8 at 8.5 eV and 3.1 at 9.2 eV.", "A weaker band lies below the main absorption, and the onset at 1 per μm may be either's.", "The remaining notes are on the crystal's structure and ground state.", "The magnetic order is undecided, since the lowest states are too close to rank with confidence."]}, "run_times": {"this_property": ["HSE06 single point with band energies (9 atoms, 3×3×3 k-mesh, bands at 4 k-points, spin-polarised): 61 s on 16 vCPUs (Intel Xeon).", "r²SCAN+U+rVV10 single point with independent-particle optics (9 atoms, 150 k-points, 75-point k-mesh for the optics, 101 bands, k·p interpolation between the k-points, spin-polarised): 3.1 min on 4 vCPUs (Intel Xeon).", "r²SCAN+U+rVV10 single point with independent-particle optics (9 atoms, 150 k-points, 1 k-point for the optics, 32 empty bands, spin-polarised): 3.2 min on 4 vCPUs (Intel Xeon).", "Together these used 41 vCPU-minutes."]}}